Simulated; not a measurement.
{"formula": "SmMoO4Cl", "space_group": "C2/m", "property": "band gap under pressure", "method": {"name": "r²SCAN, from cells of slightly less and more volume with the shape and atoms relaxed, at 0 K", "program": "our DFT code", "known_error": "In our tests of r²SCAN on nine mostly stiff crystals without moments, the gap's dE/d ln V was on average 1.0 eV from the measured one and its dE/dP 7 meV per GPa, though a soft crystal's error per GPa can be many times that; none of those tests used our PAW files with 4f in the core."}, "notes": ["With 4f held in the core, the band edges are those of the other electrons, and the real crystal may have a 4f level between them.", "The remaining notes are on the crystal's structure and ground state.", "Sm is calculated as trivalent, with its 4f electrons held in the core, so their moment and levels are left out. Its PAW file is pslibrary's, regenerated with an added f projector that was set by agreement with VASP.", "Sm's empty 4f level may really lie below the conduction band, and narrow the gap.", "The gap in r²SCAN is usually too narrow, unless a real 4f level lies inside it."], "caution": "Some of these results are doubtful; see the notes after them.", "values": {"gap_slope_with_pressure_meV_per_GPa": 6.0, "gap_slope_with_log_volume_eV": -0.45, "least_direct_gap_slope_with_log_volume_eV": -1.16, "hydrostatic_bulk_modulus_GPa": 75.3}, "structure": {"cell": {"a": 10.383, "b": 7.38, "c": 6.918, "beta": 106.84}, "sites": [["Sm", "4i", 0.2229, 0, 0.1125], ["Mo", "4i", 0.3626, 0, 0.7324], ["O", "4i", 0.2947, 0, 0.4709], ["O", "4i", 0.4617, 0, 0.2053], ["O", "8j", 0.1969, 0.3142, 0.1513], ["Cl", "4i", 0.0104, 0, 0.7621]], "relaxed_in": "r²SCAN", "starting_structure": "a calculated one from the Materials Project"}, "ground_state": {"method": "r²SCAN", "program": "our DFT code", "energy_above_hull_meV_per_atom": 0, "band_gap_eV": 3.07, "magnetic_order_without_4f_moments": "none"}, "notes_on_the_results": {"notes": ["With 2% less and more volume (steps of 0.02 in ln V), and the shape and atoms relaxed, the pressure changes by +1.57 and −1.44 GPa, which is a bulk modulus of 75.3 GPa. Each 1% of volume changes a by 0.27%, b by 0.34% and c by 0.37%, and the angles too.", "The r²SCAN gap changes by +10 meV when squeezed and by −8 meV when stretched, so dE/d ln V is −0.45 eV and dE/dP is 6.0 meV per GPa.", "The least direct gap changes by +24 meV when squeezed and by −23 meV when stretched, so its dE/d ln V is −1.16 eV and its dE/dP is 15.4 meV per GPa.", "A slope of under 1 eV in the volume is within the method's error, so even its sign is unsure."]}, "run_times": {"this_property": ["Our DFT code, r²SCAN relaxation in a fixed cell, 7 runs (14 atoms, 160 k-points): from 14 s (3 steps) to 26 s (6 steps) on 16 vCPUs (AMD EPYC), summing to 2.3 min.", "Our DFT code, r²SCAN single point with band energies (14 atoms, 48 k-points, bands at 55 k-points): 8 s on 16 vCPUs (AMD EPYC).", "Our DFT code, r²SCAN single point with band energies, 2 runs (14 atoms, 45 k-points, bands at 46 k-points): 14 to 15 s each on 4 vCPUs (AMD EPYC).", "Together these used 41 vCPU-minutes."]}}